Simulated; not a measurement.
{"formula": "V12CrSn3", "space_group": "Pmmm", "property": "relaxed structure and formation energy", "method": {"name": "r²SCAN", "program": "dft", "known_error": "On magnetic metals in our tests, it missed measured formation enthalpies by 0.08 eV per atom and volumes by 2% on average. Its competing phases and elements may have used any of our builds. Put on one zero, their energies agreed within 0.13 meV per atom in nine of ten, but about one magnetic run in fifty ended in another state."}, "notes": ["A learned potential took the relaxation's first steps, and DFT finished it. No distortion of lower symmetry was looked for, except any that an order of spins or orbitals brings, so the crystal may be unstable against one.", "The values with spin–orbit coupling rest on a further run, with no atom moved and the spins started along c. All the others leave it out.", "The hull is built from a list of measured and predicted phases of these elements, in the same method. Most of those were relaxed by a learned potential and then loosely by DFT, which in a few left the potential's cell as it was.", "In our tests the cohesive energies of 22 transition metals missed by 0.4 eV per atom on average, and a compound carries its elements' errors in proportion.", "The states at the Fermi level are averaged over about 0.1 eV.", "A label such as V1 counts that element's sites, in the structure's order.", "Our list of phases has no other structure of this formula, so none was compared.", "r²SCAN puts the magnetic metals Cr, Fe and Co too low in energy beside many of their compounds, so one that has been made can seem unstable, most of all where that element is among its competing phases. In our tests, the formation energies of CoSb, Co₂P, Zr₂Co, HfCo₂, FeGe, FeSi and Cr₃Si lay about 0.1 to 0.2 eV per atom above measured ones, but those of Pt's alloys with Cr or Fe (CrPt₃, FePt, FePt₃ and Fe₃Pt) lay about as far below. r²SCAN puts grey tin, the reference for Sn, about 0.1 eV per atom too far below white tin, the metal (against the real difference in Mehl et al., arXiv:2010.07168). So a metal's formation energy can be about 0.1 eV too high for each Sn atom, as our fit to measured intermetallics also finds, with a wide scatter. That changes its energy above the hull only where elemental Sn is a competing phase.", "r²SCAN can give a metal moments that are too large, or that the real one lacks, and can choose the wrong order."], "caution": "Some of these results are doubtful; see the notes after them.", "values": {"formation_energy_eV_per_atom": -0.071, "energy_above_hull_meV_per_atom": 39, "cohesive_energy_eV_per_atom": 4.4, "band_gap_eV": 0.0, "states_at_fermi_level_per_eV_per_atom": 0.84, "unenhanced_sommerfeld_coefficient_mJ_per_K2_per_mol_of_atoms": 1.99, "density_g_per_cm3": 7.2, "volume_Å3_per_atom": 14.69, "magnetic_order": "antiferromagnetic", "kind_of_order_is_decided_in_this_method": true, "net_moment_μB_per_formula_unit": 0.0, "formation_energy_with_spin_orbit_eV_per_atom": -0.071, "band_gap_with_spin_orbit_eV": 0.0, "states_at_fermi_level_with_spin_orbit_per_eV_per_atom": 0.84, "dimensions_of_bonding": 3, "is_polar": false, "nearest_neighbours_Å": {"V–V": 2.24, "V–Cr": 2.59, "V–Sn": 2.73}, "neighbours": {"V1 and V3": "10 V (2 at 2.24 to 2.57 and 8 at 2.89 to 3.00 Å), 2 Cr at 2.68 to 2.72 Å and 2 Sn at 2.74 to 2.79 Å", "V2": "10 V (2 at 2.44, 4 at 3.03 and 4 at 3.13 Å, the nearest two 180° apart) and 4 Sn at 2.75 Å", "V4": "10 V (2 at 2.49 to 2.55 and 8 at 3.00 to 3.03 Å) and 4 Sn (2 at 2.73 and 2 at 2.75 Å)", "V5": "10 V at 2.33 to 3.13 Å, 1 Cr at 2.59 Å and 3 Sn (2 at 2.77 and 1 at 2.83 Å)", "Cr": "12 V (4 at 2.59, 4 at 2.68 and 4 at 2.72 Å) [distorted icosahedron]", "Sn1 and Sn2": "12 V at 2.73 to 2.83 Å [distorted icosahedron]"}, "lowest_mixture_of_other_formulas": [{"formula": "V3Sn", "space_group": "Pm-3n", "share_of_atoms": 0.75, "formation_energy_eV_per_atom": -0.147, "structure_is_from": "the Materials Project"}, {"formula": "V", "share_of_atoms": 0.188}, {"formula": "Cr", "share_of_atoms": 0.062}], "energy_above_that_mixture_meV_per_atom": 39}, "structure": {"cell": {"a": 4.88, "b": 4.928, "c": 9.775}, "sites": [["V", "2i", 0.263, 0, 0], ["V", "2j", 0.2498, 0, 0.5], ["V", "2r", 0, 0.5, 0.1146], ["V", "2r", 0, 0.5, 0.3693], ["V", "4v", 0.5, 0.2632, 0.2363], ["Cr", "1f", 0.5, 0.5, 0], ["Sn", "1h", 0.5, 0.5, 0.5], ["Sn", "2q", 0, 0, 0.2481]], "relaxed_in": "r²SCAN", "before_relaxation": {"source": "a calculated one from the Alexandria database", "space_group": "Pmmm", "cell": {"a": 4.898, "b": 4.912, "c": 9.791}, "sites": [["V", "2i", 0.2632, 0, 0], ["V", "2j", 0.246, 0, 0.5], ["V", "2r", 0, 0.5, 0.1141], ["V", "2r", 0, 0.5, 0.3707], ["V", "4v", 0.5, 0.2621, 0.2345], ["Cr", "1f", 0.5, 0.5, 0], ["Sn", "1h", 0.5, 0.5, 0.5], ["Sn", "2q", 0, 0, 0.2484]]}}, "notes_on_the_results": {"notes": ["The formation energy is relative to bcc V, antiferromagnetic bcc Cr and grey Sn.", "In its magnetic order, a distortion shifts atoms by up to 0.01 Å, which is averaged out in the structure that is given."]}, "run_times": {"relaxation_and_ground_state": ["The learned potential PET-OMat, first guess at the structure, which DFT may not use (16 atoms): 11 s on 4 vCPUs (AMD EPYC).", "r²SCAN single point, 2 runs (16 atoms, 48 k-points, spin-polarised): 2.6 to 3.7 min each on 4 vCPUs (AMD EPYC).", "r²SCAN single point, 2 runs (16 atoms, 180 k-points, spin-polarised, light settings): 3.0 to 3.7 min each on 16 vCPUs (AMD EPYC).", "r²SCAN relaxation, 7 runs: from 17 s (16 atoms, 180 k-points, 5 steps) to 72 s (16 atoms, 180 k-points, spin-polarised, 6 steps) on 16 vCPUs (AMD EPYC), summing to 5.2 min.", "r²SCAN single point, 5 runs (16 atoms, light settings): from 17 s (224 k-points) to 25 s (180 k-points) on 4 vCPUs (AMD EPYC), summing to 1.7 min.", "r²SCAN single point, 69 runs: from 13 s (16 atoms, 180 k-points, spin-polarised, light settings) to 77 s (32 atoms, 112 k-points, spin-polarised, light settings) on 16 vCPUs (AMD EPYC), summing to 41 min.", "r²SCAN single point with band energies (32 atoms, 196 k-points, bands at 168 k-points, spin-polarised): 2.8 min on 16 vCPUs (AMD EPYC).", "r²SCAN single point with density of states (32 atoms, 36 k-points, 288-point k-mesh for the density of states, spin-polarised): 91 s on 16 vCPUs (AMD EPYC).", "r²SCAN+SOC single point with density of states (32 atoms, 36 k-points, 288-point k-mesh for the density of states): 4.5 min on 16 vCPUs (AMD EPYC).", "Together these used 17 vCPU-hours."]}}